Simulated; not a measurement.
{"formula": "Mn2SnS6", "space_group": "C2/m", "property": "altermagnetism and spin splitting", "method": {"name": "r²SCAN+rVV10", "program": "dft", "known_error": "Its classing of a given order agreed with a second analysis for all 137 antiferromagnets in our tests, so it is as sure as the calculated order and structure."}, "notes": ["The values leave out spin–orbit coupling.", "The remaining notes are on the crystal's structure and ground state.", "Without a U, the gap in r²SCAN+rVV10 of a compound with moments on an open d shell can be several times too narrow.", "r²SCAN+rVV10 can choose the wrong magnetic order, or give one to a crystal that really has none."], "caution": "The crystal's structure or ground state is in some doubt; see the notes after the results.", "values": {"is_altermagnet": false, "largest_spin_moment_within_a_sphere_μB": 3.04}, "structure": {"cell": {"a": 13.09, "b": 3.481, "c": 8.176, "beta": 105.53}, "sites": [["Mn", "4i", 0.3286, 0, 0.6633], ["Sn", "2a", 0, 0, 0], ["S", "4i", 0.1499, 0, 0.5193], ["S", "4i", 0.1981, 0, 0.1547], ["S", "4i", 0.5156, 0, 0.784]], "relaxed_in": "r²SCAN+rVV10", "starting_structure": "a calculated one from the Alexandria database"}, "ground_state": {"method": "r²SCAN+rVV10", "program": "dft", "energy_above_hull_meV_per_atom": 28, "magnetic_order": "antiferromagnetic"}, "notes_on_the_results": {"notes": ["In the calculated order, spins are parallel out to 5.97 Å, and opposed in all of the Mn–Mn pairs at 6.10 Å and in all at 6.61 Å. The real crystal's pattern can be another.", "It isn't an altermagnet, since a translation takes one spin's atoms to the other's, which makes the two spins' bands the same at every k-point. None of the orders that were searched is one.", "The remaining notes are on the crystal's structure and ground state.", "The crystal's relaxation moved far from the starting structure."]}}